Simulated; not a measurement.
{"formula": "KCuRu2O8", "space_group": "R-3", "property": "relaxed structure and formation energy", "method": {"name": "r²SCAN", "program": "dft", "known_error": "On oxides and halides in our tests, it missed measured formation enthalpies by 0.07 eV per atom and volumes by 1% on average. Its competing phases and elements may have used any of our builds. Put on one zero, their energies agreed within 0.13 meV per atom in nine of ten, but about one magnetic run in fifty ended in another state."}, "notes": ["The hull is built from a list of measured and predicted phases of these elements, in the same method. Most of those were relaxed by a learned potential and then loosely by DFT, which in a few left the potential's cell as it was.", "In our tests the cohesive energies of 22 transition metals missed by 0.4 eV per atom on average, and a compound carries its elements' errors in proportion.", "A label such as O1 counts that element's sites, in the structure's order.", "The formation energy is relative to bcc K, fcc Cu, hcp Ru and O₂ molecules.", "Our list of phases has no other structure of this formula, so none was compared.", "r²SCAN binds monovalent Cu in oxides too weakly against divalent Cu and the metal, by about 0.1 eV for each Cu atom in our test against measurement. So it makes Cu₂O unstable against CuO and Cu, though the real one is stable.", "Without a U, r²SCAN can turn an insulating oxide or halide with moments into a metal.", "The calculation leaves out spin–orbit coupling, which is strong on Ru, and can change or remove the moments, and with them the order and any gap.", "r²SCAN can give a metal moments that are too large, or that the real one lacks, and can choose the wrong order."], "caution": "Some of these results are doubtful; see the notes after them.", "structure": {"cell": {"a": 5.078, "c": 23.098}, "sites": [["K", "3a", 0, 0, 0], ["Cu", "3b", 0, 0, 0.5], ["Ru", "6c", 0, 0, 0.2416], ["O", "6c", 0, 0, 0.3163], ["O", "18f", 0.0028, 0.3511, 0.1158]], "relaxed_in": "r²SCAN", "before_relaxation": {"source": "a calculated one from the Alexandria database", "space_group": "R-3", "cell": {"a": 5.174, "c": 24.696}, "sites": [["K", "3a", 0, 0, 0], ["Cu", "3b", 0, 0, 0.5], ["Ru", "6c", 0, 0, 0.2392], ["O", "6c", 0, 0, 0.3104], ["O", "18f", 0.002, 0.3574, 0.1179]]}}, "values": {"formation_energy_eV_per_atom": -0.984, "energy_above_hull_meV_per_atom": 70, "cohesive_energy_eV_per_atom": 4.32, "band_gap_eV": 0.0, "states_at_fermi_level_per_eV_per_atom": 0.26, "unenhanced_sommerfeld_coefficient_mJ_per_K2_per_mol_of_atoms": 0.6, "density_g_per_cm3": 4.18, "volume_Å3_per_atom": 14.33, "magnetic_order": "ferrimagnetic", "kind_of_order_is_decided_in_this_method": false, "net_moment_μB_per_formula_unit": 2.0, "dimensions_of_bonding": 3, "is_polar": false, "nearest_neighbours_Å": {"Ru–O": 1.73, "Cu–O": 2.02, "K–O": 2.96}, "neighbours": {"K": "12 O (6 at 2.96 and 6 at 3.21 Å) [distorted KO₁₂ cuboctahedron]", "Cu": "6 O at 2.02 Å [CuO₆ octahedron]", "Ru": "4 O (1 at 1.73 and 3 at 1.75 Å) [RuO₄ tetrahedron]", "O1": "1 Ru at 1.73 Å and 3 K at 2.96 Å", "O2": "1 Ru at 1.75 Å, 1 Cu at 2.02 Å (Ru–O–Cu 129°) and 1 K at 3.21 Å"}, "shortest_distances_of_other_pairs_Å": {"Cu–Ru": 3.4, "K–Ru": 3.62}, "lowest_mixture_of_other_formulas": [{"formula": "KRuO4", "space_group": "I4_1/a", "share_of_atoms": 0.5, "formation_energy_eV_per_atom": -1.226, "structure_is_from": "the Materials Project"}, {"formula": "CuRu2O6", "space_group": "P4_2/mnm", "share_of_atoms": 0.375, "formation_energy_eV_per_atom": -1.001, "structure_is_by_analogy": true}, {"formula": "Cu3O4", "space_group": "P2_1/c", "share_of_atoms": 0.097, "formation_energy_eV_per_atom": -0.668, "structure_is_by_analogy": true}, {"formula": "O2", "space_group": "C2/m", "share_of_atoms": 0.028, "formation_energy_eV_per_atom": -0.028, "structure_is_from": "the Materials Project"}], "energy_above_that_mixture_meV_per_atom": 70}, "notes_on_the_results": {"notes": ["DFT reaches this structure both by itself and after a learned potential has taken the relaxation's first steps. No distortion of lower symmetry was looked for, except any that an order of spins or orbitals brings, so the crystal may be unstable against one.", "The states at the Fermi level are averaged over about 0.1 eV. Its bands overlap so little that this average may be what gives it most of them, so they and the Sommerfeld coefficient are only rough.", "Through its 6 O, Cu shares corners with 6 Ru. Through its 4 O, Ru shares corners with 3 Cu. That count leaves out K.", "The magnetic order is undecided, since the lowest states are too close to rank with confidence.", "It has no gap, as the valence and conduction bands overlap, by at least 0.05 eV."]}, "run_times": {"relaxation_and_ground_state": ["The learned potential PET-MAD, first guess at the structure, which DFT may not use (12 atoms): 10 s on 4 vCPUs (Intel Xeon).", "r²SCAN single point, 2 runs (12 atoms, spin-polarised): 24 s (49 k-points) and 26 s (64 k-points) on 4 vCPUs (Intel Xeon).", "r²SCAN single point (24 atoms, 98 k-points, spin-polarised, light settings): 21 s on 16 vCPUs (Intel Xeon).", "r²SCAN relaxation, 2 runs (12 atoms, spin-polarised, 7 steps): 12 s (81 k-points) and 23 s (256 k-points) on 16 vCPUs (Intel Xeon).", "r²SCAN single point (12 atoms, 196 k-points, light settings): 22 s on 4 vCPUs (Intel Xeon).", "r²SCAN single point, 13 runs (spin-polarised): from 7 s (12 atoms, 196 k-points, light settings) to 62 s (24 atoms, 100 k-points, light settings) on 16 vCPUs (Intel Xeon), summing to 5.6 min.", "r²SCAN single point with band energies, 3 runs (12 atoms, 648 k-points, spin-polarised): from 24 s (bands at 67 k-points) to 30 s (bands at 246 k-points) on 16 vCPUs (Intel Xeon), summing to 79 s.", "Together these used 2.2 vCPU-hours."]}}